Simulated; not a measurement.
{"material": "amorphous Si₇₀Y₂₄Al₆ oxynitride with 50% N", "nominal_atomic_percent": {"Al": 2.42, "N": 29.84, "O": 29.84, "Si": 28.23, "Y": 9.68}, "how_its_cells_were_made": "The learned potential PET-MAD-S 1.6 cooled 6 melts of about 102 atoms (starting temperature 3800 to 4100 K) at 83 to 90 K/ps, with its pressure corrected to DFT's, to 45% of their starting temperature, and then to 300 K in a few ps. VASP, in r²SCAN+rVV10 without spin, then relaxed each glass's atoms and volume at 0 K. Springs kept the hot anions from pairing. So fast a quench leaves more disorder than a real glass has, and the composition may really crystallise or unmix.", "cell": "Number 3 of 6. One cell's values scatter about the glass's.", "atoms_in_the_cell": {"Al": 2, "N": 30, "O": 29, "Si": 28, "Y": 10}, "structure": {"method": "A learned potential's quench, last relaxed in r²SCAN+rVV10 by our DFT code.", "cubic_cell_side_angstrom": 10.726, "positions_angstrom": {"Al": [[5.43, 0.71, 1.54], [9.56, 9.18, 6.45]], "N": [[2.32, 7.2, 3.28], [9.93, 3.74, 8.46], [0.34, 3.05, 5.98], [0.99, 5.1, 10.18], [8.22, 8.55, 1.38], [0.63, 8.81, 5.79], [5.4, 5.11, 3.0], [0.21, 9.04, 10.35], [7.36, 7.05, 3.87], [4.89, 3.01, 9.87], [8.53, 1.52, 9.21], [8.6, 7.63, 6.31], [3.16, 9.42, 4.62], [7.55, 4.21, 9.35], [6.17, 5.41, 5.77], [0.52, 5.3, 2.1], [8.81, 5.03, 5.46], [3.87, 3.6, 4.87], [0.67, 0.33, 4.09], [7.61, 2.9, 6.78], [6.82, 3.21, 4.16], [2.57, 9.39, 1.12], [8.6, 10.49, 3.43], [9.81, 7.05, 3.59], [2.79, 6.94, 6.09], [3.2, 4.86, 1.19], [7.12, 0.54, 0.86], [0.68, 7.02, 8.07], [4.23, 0.65, 0.08], [4.53, 7.29, 1.19]], "O": [[5.83, 7.94, 7.52], [8.22, 10.27, 6.3], [9.81, 0.25, 1.37], [3.08, 6.37, 8.88], [5.37, 5.42, 8.57], [1.31, 2.79, 2.3], [5.59, 0.02, 5.11], [8.31, 5.85, 1.55], [2.09, 0.38, 6.33], [3.81, 1.42, 8.02], [0.23, 9.03, 2.41], [2.42, 10.25, 9.02], [4.87, 7.43, 4.48], [1.15, 1.78, 8.28], [0.7, 5.44, 4.8], [3.47, 1.1, 3.6], [6.8, 7.31, 9.96], [9.19, 7.3, 9.55], [10.17, 9.49, 8.07], [6.05, 0.5, 8.94], [1.81, 4.39, 7.75], [1.64, 1.07, 0.2], [9.52, 3.35, 1.17], [1.72, 7.21, 0.9], [8.06, 9.67, 9.73], [5.18, 2.52, 2.24], [9.93, 3.49, 3.68], [5.16, 10.15, 2.67], [5.85, 4.98, 0.5]], "Si": [[4.8, 1.45, 9.34], [5.93, 6.18, 4.24], [4.67, 5.63, 1.49], [1.36, 7.55, 6.61], [1.7, 5.51, 0.89], [8.24, 10.32, 1.77], [8.36, 3.0, 8.35], [5.89, 4.32, 9.69], [0.54, 3.25, 7.62], [10.52, 8.2, 9.0], [2.37, 0.74, 7.87], [7.42, 0.47, 9.84], [1.59, 10.06, 5.09], [1.64, 5.69, 8.79], [8.75, 6.69, 4.93], [7.32, 4.08, 5.6], [8.43, 7.19, 2.48], [5.12, 3.47, 3.76], [10.29, 10.47, 2.99], [10.29, 4.24, 5.13], [3.25, 7.71, 4.65], [0.96, 8.76, 1.02], [0.68, 6.38, 3.43], [10.68, 3.67, 2.25], [4.35, 10.56, 4.02], [3.09, 7.86, 1.78], [2.72, 10.61, 10.69], [8.02, 8.21, 10.44]], "Y": [[7.35, 3.84, 1.94], [6.59, 8.81, 5.75], [7.56, 1.16, 5.13], [3.14, 2.65, 0.99], [10.44, 0.53, 9.83], [9.5, 4.97, 10.36], [1.94, 2.33, 4.44], [3.98, 4.96, 6.69], [4.74, 7.56, 9.38], [7.35, 6.33, 7.83]]}}, "density": {"method": "The volume that VASP's r²SCAN+rVV10 gave after the learned potential's quench.", "known_error": "It was 4% from the measured density (root mean square) in 45 oxide glasses and dense films.", "g_per_cm3": 3.52}, "thermal_conductivity": {"method": "Calculated by the harmonic theory of Allen and Feldman, in r²SCAN+rVV10 without spin, by our plane-wave PAW DFT code. That relaxed the cell's atoms again at its volume, to 0.003 eV/Å, and found its force constants by perturbation theory, at 500 eV and Γ. They were interpolated to 4×4×4 wavevectors, with the long-ranged forces of the Born charges. A mode's diffusivity sums its couplings to the others by the heat flux, and we gave that sum's delta function a Gaussian's standard deviation of 1.5 meV, which is four spacings of the lower half of the modes. The modes have Bose–Einstein statistics, and the structure is frozen at every temperature. Anharmonicity, the long free paths of sound waves, any electrons' heat and a film's interfaces are left out.", "known_error": "It usually reads low, and it failed its check on films. For about 55 bulk oxide glasses at room temperature, it gave a median 0.8 of the measured value, and 0.65 to 1.1 for eight in ten. About a quarter of those were measured as diffusivities, which we multiplied by our own heat capacities. For 19 oxide and nitride films the median was 0.8 too, but that range was 0.5 to 1.6, and it predicted the changes between one laboratory's films no better than assuming none. In–Zn and In–Ga–Zn oxides read 0.45 to 0.75, and no oxide of Hf or Zr could be checked. Other temperatures are nearly unchecked, and the cold values can be much lower still, as Si₃N₄'s was at 100 K.", "at_300_k_w_per_m_k": 0.974, "along_x_y_and_z_at_300_k_w_per_m_k": [1.08, 0.841, 1.0], "by_temperature_w_per_m_k": {"100 K": 0.423, "150 K": 0.628, "200 K": 0.78, "250 K": 0.891, "300 K": 0.974, "400 K": 1.08, "500 K": 1.15, "600 K": 1.19}}, "dielectric_response": {"method": "Perturbation theory in r²SCAN+rVV10 by our DFT code, on a shifted 2×2×2 mesh, with the ions' part from the harmonic modes at Γ. One soft mode can dominate that part in a cell.", "known_error": "These weren't themselves checked against measurements. In 356 oxide cells both constants were a median 2% above those of a method in VASP, whose static constant erred by about 25% against measured oxides. That one was 1.6 to 1.8 times too high for five of nine films with much La or Zr, and only 0.4 to 0.6 of the four highest measured constants, those of Nb₂O₅, SrTa₂O₆, LaLuO₃ and a bismuth borate.", "electronic_dielectric_constant": 3.66, "static_dielectric_constant": 13.0, "mean_born_charges_e": {"Al": 2.81, "N": -2.39, "O": -2.07, "Si": 3.17, "Y": 3.74}}, "run_times": ["r²SCAN+rVV10 relaxation, perturbation theory with a field and Allen–Feldman sums in our DFT code (99 atoms): 423 s on 16 vCPUs (AMD EPYC)."]}